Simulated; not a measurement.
{"formula": "DyV6Sn6", "space_group": "P6/mmm", "property": "optical response and colour of a metal", "method": {"name": "r²SCAN", "program": "our DFT code", "known_error": "In our tests on 21 metals, its reflectance near 633 nm missed the measured one by 4 percentage points in the median, but by 19 to 28 in copper, TiN and AuAl₂, and in an earlier test by 38 in VN."}, "notes": ["The spectrum is that of independent particles, without local fields or spin–orbit coupling. The free electrons' damping isn't calculated, but taken as 0.1 eV. The transitions between bands are smeared by 0.1 eV, and their lifetimes, which would smooth peaks and dips, are left out.", "A reflectance is a flat surface's at normal incidence, and the colour is that of its mirror reflection in daylight. They and ε are means over polarisations. The film is free-standing and has that mean ε, and the sunlight is AM1.5G. The sphere is far smaller than the wavelength, and a value for a range is a mean over photon energy.", "The 4f electrons of Dy are held in the core, so every transition from or to them is missing.", "The lowest plasmon is taken as the first energy at which ε₁ rises through zero with an ε₂ under 2, or under 5 if that zero is sharp. The strongest peak of energy loss can lie far higher. Over 8 eV ε₁ often grazes zero, so the plasmon can be many eV wide, and another zero could have counted. Its energy hasn't been tested against measurement.", "The remaining notes are on the crystal's structure and ground state.", "Dy is calculated as trivalent, with its 4f electrons held in the core, so their moment and levels are left out. Its PAW file is pslibrary's, regenerated with an added f projector that was set by agreement with VASP.", "r²SCAN puts grey tin, the reference for Sn, about 0.1 eV per atom too far below white tin, the metal (against the real difference in Mehl et al., arXiv:2010.07168). So a metal's formation energy can be about 0.1 eV too high for each Sn atom, as our fit to measured intermetallics also finds, with a wide scatter. That changes its energy above the hull only where elemental Sn is a competing phase.", "The ground state's values with spin–orbit coupling are our DFT code's without it, plus the changes that VASP finds in r²SCAN, since our DFT code can't add it with our PAW files that hold 4f electrons in the core."], "values": {"unscreened_plasma_energy_of_free_electrons_eV": 2.04, "least_unscreened_plasma_energy_over_polarisations_eV": 1.75, "polarisation_of_plasmon_and_onset": "across c", "lowest_plasmon_eV": 16.82, "interband_onset_eV": null, "reflectance_percent": {"450 nm": 43, "550 nm": 45, "633 nm": 47, "650 nm": 48}, "permittivity_at_633_nm": {"ε1": 2.8, "ε2": 16}, "interband_ε2": {"0.5 eV": 76, "0.75 eV": 42, "1 eV": 41, "1.25 eV": 29, "1.5 eV": 22, "2 eV": 16, "3 eV": 13, "5 eV": 15}, "colour_CIELAB": {"L*": 73, "a*": 2, "b*": 2, "C*": 3}, "sunlight_absorbed_by_an_opaque_piece_percent": 47, "daylight_through_a_10_nm_film_percent": 30, "width_of_hyperbolic_range_eV": 0.0, "absorption_of_a_small_sphere_in_water_um2_per_um3": {"400 to 700 nm": 14, "700 to 1350 nm": 5.6}, "mean_interband_ε2_from_800_to_2500_nm": 38}, "structure": {"cell": {"a": 5.473, "c": 9.216}, "sites": [["Dy", "1a", 0, 0, 0], ["V", "6i", 0.5, 0, 0.2485], ["Sn", "2c", "1/3", "2/3", 0], ["Sn", "2d", "1/3", "2/3", 0.5], ["Sn", "2e", 0, 0, 0.3292]], "relaxed_in": "r²SCAN", "starting_structure": "a calculated one from the Open Quantum Materials Database"}, "ground_state": {"method": "r²SCAN", "program": "our DFT code", "energy_above_hull_meV_per_atom": 5, "magnetic_order_without_4f_moments": "none"}, "notes_on_the_results": {"notes": ["The free electrons' plasma energy is 2.04 eV (2.2 across c and 1.7 along c). The plasmon is given for light polarised across c, where the crystal conducts best. That polarisation's ε₁ first rises through zero at 0.21 eV, but with an ε₂ of 138 that is too damped to count as a plasmon. The lowest zero that is sharp, or has little loss, is the plasmon at 16.82 eV.", "Up to 8 eV, the mean ε₂ of the transitions between bands has a local peak of 16 at 4.3 eV. For light polarised across c, the ε₂ of the transitions between bands is already over 1 at 0.3 eV, the lowest energy that is looked at, so no onset is given. A clear window, in which it stays under 1 just above the plasmon, is looked for only where the plasmon lies under 5 eV.", "At 633 nm, by axis, ε is 4.0 + 14i across c and 0.37 + 21i along c. Depending on the polarisation, it reflects 44% across c and 54% along c, a contrast of 10 points.", "The absorption of a small sphere of it in water has no strong, clear peak between 0.5 and 5 eV, but rises to 36 μm² per μm³ by 5 eV. The sphere's plasmon needs ε₁ near −3.5 and a small ε₂.", "From 1.03 eV to 1.45 eV, ε₁ is negative for one polarisation and positive for another, and that is the widest of several such stretches. But to count as hyperbolic it has to be larger in size than ε₂ in both, and no such range is 0.05 eV wide. Within that stretch it comes nearest at 1.14 eV, where ε is −3.3 + 32i across c and 4.1 + 40i along c."]}, "run_times": {"this_property": ["Our DFT code, r²SCAN single point with independent-particle optics (13 atoms, 320 k-points, 105 empty bands): 55 min on 4 vCPUs (AMD EPYC)."]}}